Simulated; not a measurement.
{"formula": "CaNb2O6", "space_group": "Pbcn", "property": "thermal expansion", "method": {"name": "the quasi-harmonic approximation to first order (Grüneisen's relation), by finite displacements in r²SCAN", "program": "The DFT code for the forces and stresses, with our own scripts for the phonons and their sums", "known_error": "In our test of r²SCAN on 31 insulators without moments, mostly simple and all bonded in three dimensions, the mean coefficient near 300 K was typically 9% from the measured one, and nine in ten were within 20%, while the seven whose axes were compared, all uniaxial, were typically 1 × 10⁻⁶/K off along an axis and 4 at worst, which a crystal that expands more may exceed."}, "notes": ["The phonons are frozen waves at 4 special wavevectors, in supercells of up to 72 atoms, with the crystal pulled and pushed by up to 0.8%.", "The modes and the stiffness are kept as at 0 K, so above 300 K a real crystal's coefficient usually rises further than these do.", "The full quasi-harmonic approximation, which lets the crystal soften as it swells and here, as a simplification, takes each frequency as a straight line in the strain, tends to overshoot in insulators.", "The listed modes are at the volume of 0 K, and their Grüneisen parameters are for pressure from all sides. A single mode's is less sure than a group's, above all at a low frequency.", "Left out are defects, melting and other changes of phase, and any anharmonicity beyond the modes' shift with strain.", "A mean coefficient is over the directions, and at one temperature unless a range is named. The bulk moduli are Reuss's bound. Those at 0 and 300 K are the static lattice's at those temperatures' volumes, so they have only the softening that comes from swelling. The modes are grouped by frequency, and their Grüneisen parameters are weighted by heat capacity. Those, the thermal pressures and any compliances are at the volume of 0 K with zero-point motion, and the mean coefficient is the thermal pressure over three times the modulus there.", "Wavevectors q are in the reciprocal axes of the conventional cell.", "The remaining notes are on the crystal's structure and ground state.", "In a wide-gap oxide of Ti, V, Nb, Ta, Mo or W, the gap in r²SCAN is typically 0 to 15% below the measured edge of absorption, by our tests."], "caution": "Some of these results are doubtful; see the notes after them.", "structure": {"cell": {"a": 15.001, "b": 5.783, "c": 5.218}, "sites": [["Ca", "4c", 0, 0.2224, 0.25], ["Nb", "8d", 0.1651, 0.3137, 0.7008], ["O", "8d", 0.0883, 0.0985, 0.5953], ["O", "8d", 0.0997, 0.4305, 0.9913], ["O", "8d", 0.243, 0.3599, 0.3766]], "relaxed_in": "r²SCAN", "starting_structure": "a measured one from the Crystallography Open Database"}, "values": {"mean_linear_expansion_at_300_K_1e-6_per_K": 8.5, "expansion_by_axis_at_300_K_1e-6_per_K": {"a": 5.6, "b": 14.3, "c": 5.7}, "thermal_pressure_by_axis_at_300_K_MPa_per_K": {"a": 2.6, "b": 2.4, "c": 2.8}, "compliances_at_0_K_per_TPa": {"S11": 7.1, "S22": 11.0, "S33": 6.1, "S12": -2.36, "S13": -2.68, "S23": -1.91}, "mean_linear_expansion_by_temperature_1e-6_per_K": {"100 K": 4.3, "200 K": 7.2, "300 K": 8.5, "400 K": 9.2, "500 K": 9.6, "700 K": 10.0, "1000 K": 10.2, "1300 K": null}, "mean_linear_expansion_from_300_to_1000_K_1e-6_per_K": 9.7, "fully_quasi_harmonic_expansion_at_300_K_1e-6_per_K": 8.8, "mean_gruneisen_parameter_at_300_K": 1.0, "mean_frequency_by_third_of_the_modes_cm-1": {"lowest": 159, "middle": 310, "highest": 639}, "gruneisen_parameter_by_third_of_the_modes": {"lowest": 1.4, "middle": 0.8, "highest": 0.7}, "part_of_mean_expansion_by_third_of_the_modes_1e-6_per_K": {"lowest": 4.8, "middle": 2.4, "highest": 1.3}, "thermal_pressure_at_300_K_MPa_per_K": 2.5, "zero_point_swelling_percent_of_volume": 0.68, "volume_at_300_K_Å3_per_atom": 12.72, "density_at_300_K_g_per_cm3": 4.67, "static_bulk_modulus_GPa": 100, "bulk_modulus_at_0_K_GPa": 97, "bulk_modulus_at_300_K_GPa": 95, "heat_capacity_at_constant_pressure_at_300_K_J_per_K_mol_atoms": 19.1, "specific_heat_at_300_K_J_per_g_K": 0.533, "calculated_wavevectors": [{"at": "q = (1/2, 0, 0)", "percent_of_zone": 25.0, "modes_as_cm-1_and_gruneisen_parameter": [[34, 3.1], [34, 3.1], [40, 2.5], [40, 2.5], [70, 1.6], [70, 1.6], [102, 2.5], [102, 2.5], [110, 2.3], [110, 2.3], [135, 1.4], [135, 1.4], [142, 0.0], [142, 0.0], [146, 1.5], [146, 1.5], [154, 1.7], [154, 1.7], [168, 1.9], [168, 1.9], [177, 0.53], [177, 0.53], [190, 1.07], [190, 1.07], [192, 1.03], [192, 1.03], [199, 1.35], [199, 1.35], [201, 1.0], [201, 1.0], [218, 1.43], [218, 1.43], [225, -0.07], [225, -0.07], [226, 1.14], [226, 1.14], [235, 0.09], [235, 0.09], [242, -0.15], [242, -0.15], [246, 0.5], [246, 0.5], [252, -0.07], [252, -0.07], [263, 1.61], [263, 1.61], [269, 1.32], [269, 1.32], [270, 0.37], [270, 0.37], [276, 0.64], [276, 0.64], [288, 0.85], [288, 0.85], [311, 0.23], [311, 0.23], [320, 0.27], [320, 0.27], [330, 0.64], [330, 0.64], [336, 0.86], [336, 0.86], [362, 1.57], [362, 1.57], [362, 0.61], [362, 0.61], [377, 1.53], [377, 1.53], [383, 0.5], [383, 0.5], [421, 1.08], [421, 1.08], [428, 0.84], [428, 0.84], [445, 0.97], [445, 0.97], [449, 0.75], [449, 0.75], [482, 0.52], [482, 0.52], [489, 0.7], [489, 0.7], [490, 0.49], [490, 0.49], [528, 0.73], [528, 0.73], [591, 0.92], [591, 0.92], [612, 1.03], [612, 1.03], [619, 0.8], [619, 0.8], [653, 0.82], [653, 0.82], [699, 0.66], [699, 0.66], [734, 0.47], [734, 0.47], [834, 0.5], [834, 0.5], [840, 0.49], [840, 0.49], [848, 0.51], [848, 0.51], [893, 0.44], [893, 0.44], [903, 0.45], [903, 0.45]]}, {"at": "q = (1/2, 1/2, 0)", "percent_of_zone": 25.0, "modes_as_cm-1_and_gruneisen_parameter": [[74, 2.8], [74, 2.8], [91, 1.3], [91, 1.3], [97, 1.3], [97, 1.3], [102, 1.5], [102, 1.5], [111, 3.3], [111, 3.3], [122, 1.9], [122, 1.9], [142, 1.8], [142, 1.8], [155, 1.1], [155, 1.1], [169, 1.2], [169, 1.2], [173, 2.0], [173, 2.0], [173, 1.05], [173, 1.05], [195, 2.35], [195, 2.35], [197, 1.5], [197, 1.5], [199, 0.57], [199, 0.57], [207, 0.23], [207, 0.23], [215, -0.07], [215, -0.07], [223, 0.23], [223, 0.23], [227, -0.16], [227, -0.16], [235, 1.72], [235, 1.72], [239, 0.76], [239, 0.76], [251, 0.26], [251, 0.26], [254, 0.6], [254, 0.6], [260, 0.97], [260, 0.97], [262, 0.67], [262, 0.67], [273, 0.94], [273, 0.94], [291, 0.32], [291, 0.32], [294, 0.71], [294, 0.71], [322, 1.05], [322, 1.05], [322, 0.56], [322, 0.56], [324, 0.92], [324, 0.92], [347, 1.4], [347, 1.4], [347, 1.36], [347, 1.36], [371, 0.36], [371, 0.36], [379, 0.52], [379, 0.52], [392, 1.07], [392, 1.07], [402, 1.15], [402, 1.15], [427, 0.81], [427, 0.81], [428, 0.8], [428, 0.8], [456, 0.67], [456, 0.67], [478, 0.45], [478, 0.45], [495, 0.7], [495, 0.7], [503, 0.64], [503, 0.64], [538, 0.64], [538, 0.64], [558, 0.79], [558, 0.79], [622, 0.81], [622, 0.81], [652, 0.88], [652, 0.88], [658, 0.83], [658, 0.83], [665, 0.74], [665, 0.74], [748, 0.55], [748, 0.55], [775, 0.4], [775, 0.4], [837, 0.49], [837, 0.49], [879, 0.53], [879, 0.53], [881, 0.51], [881, 0.51], [895, 0.44], [895, 0.44]]}, {"at": "q = (1/2, 0, 1/2)", "percent_of_zone": 25.0, "modes_as_cm-1_and_gruneisen_parameter": [[96, 1.3], [96, 1.3], [96, 1.3], [96, 1.3], [101, 1.1], [101, 1.1], [101, 1.1], [101, 1.1], [123, 1.7], [123, 1.7], [123, 1.7], [123, 1.7], [150, 1.3], [150, 1.3], [150, 1.3], [150, 1.3], [168, 1.4], [168, 1.4], [168, 1.4], [168, 1.4], [184, 0.82], [184, 0.82], [184, 0.82], [184, 0.82], [193, 1.49], [193, 1.49], [193, 1.49], [193, 1.49], [210, 0.85], [210, 0.85], [210, 0.85], [210, 0.85], [222, 0.62], [222, 0.62], [222, 0.62], [222, 0.62], [237, 1.14], [237, 1.14], [237, 1.14], [237, 1.14], [248, 1.02], [248, 1.02], [248, 1.02], [248, 1.02], [267, 0.13], [267, 0.13], [267, 0.13], [267, 0.13], [288, 0.93], [288, 0.93], [288, 0.93], [288, 0.93], [301, 0.67], [301, 0.67], [301, 0.67], [301, 0.67], [319, 0.61], [319, 0.61], [319, 0.61], [319, 0.61], [341, 1.07], [341, 1.07], [341, 1.07], [341, 1.07], [373, 0.94], [373, 0.94], [373, 0.94], [373, 0.94], [405, 0.54], [405, 0.54], [405, 0.54], [405, 0.54], [415, 1.0], [415, 1.0], [415, 1.0], [415, 1.0], [470, 0.66], [470, 0.66], [470, 0.66], [470, 0.66], [493, 0.67], [493, 0.67], [493, 0.67], [493, 0.67], [562, 1.03], [562, 1.03], [562, 1.03], [562, 1.03], [624, 0.95], [624, 0.95], [624, 0.95], [624, 0.95], [707, 0.48], [707, 0.48], [707, 0.48], [707, 0.48], [761, 0.48], [761, 0.48], [761, 0.48], [761, 0.48], [852, 0.47], [852, 0.47], [852, 0.47], [852, 0.47], [874, 0.49], [874, 0.49], [874, 0.49], [874, 0.49]]}, {"at": "q = (1/2, 1/2, 1/2)", "percent_of_zone": 25.0, "modes_as_cm-1_and_gruneisen_parameter": [[108, 2.3], [108, 2.3], [108, 2.3], [108, 2.3], [123, 1.2], [123, 1.2], [123, 1.2], [123, 1.2], [130, 1.0], [130, 1.0], [130, 1.0], [130, 1.0], [141, 1.6], [141, 1.6], [141, 1.6], [141, 1.6], [165, 1.6], [165, 1.6], [165, 1.6], [165, 1.6], [176, 1.13], [176, 1.13], [176, 1.13], [176, 1.13], [201, 1.39], [201, 1.39], [201, 1.39], [201, 1.39], [208, 1.37], [208, 1.37], [208, 1.37], [208, 1.37], [221, 1.24], [221, 1.24], [221, 1.24], [221, 1.24], [241, 0.89], [241, 0.89], [241, 0.89], [241, 0.89], [252, 0.14], [252, 0.14], [252, 0.14], [252, 0.14], [270, 0.79], [270, 0.79], [270, 0.79], [270, 0.79], [286, 1.0], [286, 1.0], [286, 1.0], [286, 1.0], [303, 0.6], [303, 0.6], [303, 0.6], [303, 0.6], [322, 0.89], [322, 0.89], [322, 0.89], [322, 0.89], [361, 0.86], [361, 0.86], [361, 0.86], [361, 0.86], [367, 0.95], [367, 0.95], [367, 0.95], [367, 0.95], [413, 0.86], [413, 0.86], [413, 0.86], [413, 0.86], [417, 0.8], [417, 0.8], [417, 0.8], [417, 0.8], [464, 0.58], [464, 0.58], [464, 0.58], [464, 0.58], [471, 0.57], [471, 0.57], [471, 0.57], [471, 0.57], [578, 0.92], [578, 0.92], [578, 0.92], [578, 0.92], [600, 0.98], [600, 0.98], [600, 0.98], [600, 0.98], [715, 0.49], [715, 0.49], [715, 0.49], [715, 0.49], [740, 0.48], [740, 0.48], [740, 0.48], [740, 0.48], [853, 0.48], [853, 0.48], [853, 0.48], [853, 0.48], [876, 0.5], [876, 0.5], [876, 0.5], [876, 0.5]]}]}, "measured": ["Measured: density 4.72 g/cm³.", "Measured: density 4.78 g/cm³ (orthorhombic, single crystal, X-ray density, X-ray diffraction).", "Measured: density 4.76 g/cm³ (from XRD lattice parameters).", "Measured: heat capacity 171.8 J/(mol K) (298.15 K).", "Measured: volume 12.41 Å³/atom (diffraction)."], "ground_state": {"method": "r²SCAN", "program": "dft", "energy_above_hull_meV_per_atom": 0, "magnetic_order": "none"}, "notes_on_the_results": {"notes": ["As a check, a set that samples the zone more coarsely (2 special wavevectors, in supercells of up to 72 atoms) gives a mean coefficient of 8.3 × 10⁻⁶/K and a mean Grüneisen parameter of 0.98, both at 300 K. Along an axis the two sets' coefficients differ by up to 2.0 × 10⁻⁶/K. Both sets were chosen from the lattice alone, since none of the learned potentials could guide the choice.", "By 1300 K its length along an axis has changed by over 1.7%, beyond which this first-order theory isn't trusted. At face value, and if the crystal stays solid, its mean coefficient is 10.3 × 10⁻⁶/K at 1300 K, which isn't counted as a result.", "In the coarser set of wavevectors, the Grüneisen parameters of the groups of modes differ by up to 0.04, and their mean frequencies by up to 2%.", "Modes with a negative Grüneisen parameter cancel under 1% of what the rest adds to the mean coefficient. In the coarser set that share is 0%.", "In DFT the crystal has no imaginary mode at the wavevectors that were calculated for these numbers, at the volume that it has at rest. But in the learned potentials PET-OMAD, PET-MAD and PET-OMat, which relax the structure in place of DFT, the crystal has imaginary modes of 67i, 60i and 61i cm⁻¹ at rest or under a slight strain. None of the distortions that DFT tried, which a separate search in learned potentials chose and which were frozen in with nothing relaxed, lowers its energy by as much as 0.3 meV per atom. If it has a very soft mode after all, so few wavevectors miss what that adds.", "A separate calculation of its harmonic spectrum, by frozen waves, found no imaginary mode at its own wavevectors."]}, "run_times": {"this_property": ["The learned potential PET-OMAD, relaxation, and quasi-harmonic phonons in supercells (36-atom unit cell): 6.1 min on 16 vCPUs (AMD EPYC).", "The learned potential PET-MAD, relaxation, and quasi-harmonic phonons in supercells (36-atom unit cell): 7.0 min on 16 vCPUs (AMD EPYC).", "The learned potential PET-OMat, relaxation, and quasi-harmonic phonons in supercells (36-atom unit cell): 5.2 min on 16 vCPUs (AMD EPYC).", "The learned potential PET-MAD, search for soft phonons and shears in small supercells, with nothing relaxed (36-atom unit cell, 8 irreducible q-points): 78 s on 4 vCPUs (AMD EPYC).", "The learned potential PET-OMat, search for soft phonons and shears in small supercells, with nothing relaxed (36-atom unit cell, 8 irreducible q-points): 57 s on 4 vCPUs (AMD EPYC).", "r²SCAN single point, 341 runs: from 14 s (36 atoms, 100 k-points) to 37 s (72 atoms, 18 k-points) on 16 vCPUs (AMD EPYC), summing to 2.4 h.", "r²SCAN single point, 42 runs (36 atoms, 50 k-points): 28 to 50 s each on 4 vCPUs, summing to 25 min.", "Together these used 46 vCPU-hours."]}}